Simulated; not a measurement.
{"formula": "Cu3Si", "space_group": "Cmmm", "property": "relaxed structure and formation energy", "method": {"name": "r²SCAN", "program": "dft", "known_error": "On alloys and other crystals with few anions or none in our tests, it missed measured formation enthalpies by 0.05 eV per atom and volumes by 1.5% on average. Its competing phases and elements may have used any of our builds. Put on one zero, their energies agreed within 0.13 meV per atom in nine of ten, but about one magnetic run in fifty ended in another state."}, "notes": ["A learned potential took the relaxation's first steps, and DFT finished it. No distortion of lower symmetry was looked for, except any that an order of spins or orbitals brings, so the crystal may be unstable against one.", "The hull is built from a list of measured and predicted phases of these elements, in the same method. Most of those were relaxed by a learned potential and then loosely by DFT, which in a few left the potential's cell as it was.", "In our tests the cohesive energies of 22 transition metals missed by 0.4 eV per atom on average, and a compound carries its elements' errors in proportion.", "The states at the Fermi level are averaged over about 0.1 eV.", "A label such as Cu1 counts that element's sites, in the structure's order.", "The formation energy is relative to fcc Cu and diamond Si."], "values": {"formation_energy_eV_per_atom": 0.017, "energy_above_hull_meV_per_atom": 92, "cohesive_energy_eV_per_atom": 4.07, "band_gap_eV": 0.0, "states_at_fermi_level_per_eV_per_atom": 0.27, "unenhanced_sommerfeld_coefficient_mJ_per_K2_per_mol_of_atoms": 0.64, "density_g_per_cm3": 7.77, "volume_Å3_per_atom": 11.68, "magnetic_order": "none", "dimensions_of_bonding": 3, "is_polar": false, "nearest_neighbours_Å": {"Cu–Cu": 2.52, "Cu–Si": 2.52}, "neighbours": {"Cu1": "2 Si at 2.52 Å and 10 Cu (8 at 2.53 and 2 at 2.65 Å) [cuboctahedron]", "Cu2": "8 Cu (2 at 2.52, 4 at 2.53 and 2 at 2.65 Å) and 4 Si at 2.53 Å [cuboctahedron]", "Si": "10 Cu (2 at 2.52 and 8 at 2.53 Å) and 2 Si at 2.65 Å [cuboctahedron]"}, "lowest_mixture_of_other_formulas": [{"formula": "Cu4Si", "space_group": "P2_13", "share_of_atoms": 0.938, "formation_energy_eV_per_atom": -0.081, "structure_is_from": "our own calculations"}, {"formula": "Si", "share_of_atoms": 0.062}], "energy_above_that_mixture_meV_per_atom": 92}, "measured": ["Measured on Cu3Si (phase not stated): formation enthalpy -13.6 kJ/mol."], "structure": {"cell": {"a": 5.036, "b": 7.008, "c": 2.648}, "sites": [["Cu", "2a", 0, 0, 0], ["Cu", "4f", 0.25, 0.25, 0.5], ["Si", "2b", 0.5, 0, 0]], "relaxed_in": "r²SCAN", "before_relaxation": {"source": "a calculated one from the Alexandria database", "space_group": "Cmmm", "cell": {"a": 5.121, "b": 7.113, "c": 2.666}, "sites": [["Cu", "2a", 0, 0, 0], ["Cu", "4f", 0.25, 0.25, 0.5], ["Si", "2b", 0.5, 0, 0]]}}, "notes_on_the_results": {"notes": ["Another structure of this formula, one built by analogy in space group Pmmn, lies 80 meV per atom below the crystal. That structure has a formation energy of −0.063 eV per atom and 11.6 Å³ per atom, and is listed with 8 atoms in its primitive cell. On its own mesh of k-points, that structure's gap is zero in r²SCAN.", "No lower state came from starting with parallel spins."]}, "run_times": {"relaxation_and_ground_state": ["The learned potential PET-MAD, first guess at the structure, which DFT may not use (4 atoms): 11 s on 4 vCPUs (AMD EPYC).", "r²SCAN single point, 4 runs (4 atoms): from 6 s (216 k-points, spin-polarised) to 12 s (704 k-points, spin-polarised, light settings) on 4 vCPUs (AMD EPYC), summing to 37 s.", "r²SCAN relaxation (4 atoms, 792 k-points, 13 steps): 18 s on 4 vCPUs (AMD EPYC).", "r²SCAN relaxation (4 atoms, 4,394 k-points, 8 steps): 21 s on 16 vCPUs (AMD EPYC).", "r²SCAN single point with band energies (4 atoms, 960 k-points, bands at 708 k-points): 17 s on 4 vCPUs (AMD EPYC).", "Together these used 11 vCPU-minutes."]}}